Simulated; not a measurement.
{"formula": "BaMg2ZnGa", "space_group": "I4mm", "property": "electric field gradients and quadrupole couplings", "method": {"name": "r²SCAN", "program": "dft", "known_error": "In our tests on 74 crystals, 83 quadrupole couplings of various elements lay typically 10% from the measured ones, and within 25% four times in five, though small ones can be far off."}, "notes": ["The gradients are for atoms at rest. Vzz is the tensor's principal value of largest size. A coupling is the size of eQVzz/h, for the isotope's tabulated quadrupole moment Q (Stone, IAEA, INDC(NDS)-0833, 2021)."], "caution": "Some of these results are doubtful; see the notes after them.", "values": {"sites": {"Ba": {"Vzz_1e21_V_per_m2": 9.28, "asymmetry": 0.0, "isotope": "137Ba", "quadrupole_coupling_size_MHz": 53.0, "highest_NQR_line_MHz": 26.5}, "Mg": {"Vzz_1e21_V_per_m2": -0.77, "asymmetry": 0.25, "isotope": "25Mg", "quadrupole_coupling_size_MHz": 3.72, "highest_NQR_line_MHz": 1.1}, "Zn": {"Vzz_1e21_V_per_m2": -2.22, "asymmetry": 0.0, "isotope": "67Zn", "quadrupole_coupling_size_MHz": 6.56, "highest_NQR_line_MHz": 1.97}, "Ga": {"Vzz_1e21_V_per_m2": 2.84, "asymmetry": 0.0, "Vzz_axis": "along c (towards a neighbouring Zn)", "isotope": "69Ga", "quadrupole_coupling_size_MHz": 11.7, "highest_NQR_line_MHz": 5.86}}}, "structure": {"cell": {"a": 4.752, "c": 11.457}, "sites": [["Ba", "2a", 0, 0, 0], ["Mg", "4b", 0, 0.5, 0.2448], ["Zn", "2a", 0, 0, 0.3898], ["Ga", "2a", 0, 0, 0.6119]], "relaxed_in": "r²SCAN", "starting_structure": "a calculated one from the Open Quantum Materials Database"}, "ground_state": {"method": "r²SCAN", "program": "dft", "energy_above_hull_meV_per_atom": 17, "magnetic_order": "none"}, "notes_on_the_results": {"notes": ["By Löwdin's projections, Ga's p orbital along the axis of Vzz holds 1.06 electrons, and the two across it 1.11 each on average. These counts move charge from anions to cations, so they compare only between sites with like neighbours, and to about 0.03 electron. In our tests an imbalance of under 0.2 electron followed the gradient poorly.", "At Ba, Mg and Zn, a coarser mesh of k-points may change the gradient by up to a quarter, or by 0.04 × 10²¹ V/m² where it is small."]}, "run_times": {"this_property": ["r²SCAN single point with electric field gradients, 2 runs (5 atoms): 32 s (1,600 k-points) and 52 s (3,087 k-points) on 4 vCPUs (AMD EPYC).", "r²SCAN single point (5 atoms, 864 k-points): 23 s on 4 vCPUs (AMD EPYC).", "Together these used 7.1 vCPU-minutes."]}}